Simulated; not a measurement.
{"formula": "TlMg4Mn6O15", "space_group": "R32", "property": "Bader charges", "method": {"name": "r²SCAN+U (U = 1.7 eV on Mn), with Bader's analysis of the density", "program": "our DFT code", "known_error": "In our tests on over 100 crystals, our DFT code's and VASP's mean charges of an element differed by 0.01 e in the median, and by about 0.3 e at most, in perchlorates, where our DFT code's match a calculation with all the electrons."}, "notes": ["Sites are numbered by element in the order of the structure's list, and are given only where an element's atoms differ by 0.05 e or more.", "A Bader charge is not an oxidation state: in a salt it's usually smaller, and in an alloy it also counts how the atoms share the space.", "Our own script averages the atoms' charges, and gives any maximum of the density on a bond between two like atoms of a non-metal or metalloid to those atoms.", "The values leave out spin–orbit coupling.", "The remaining notes are on the crystal's structure and ground state.", "In our tests on oxides, the gap in r²SCAN with a U missed measured ones by 0.5 eV on average, and was about as often too wide as too narrow.", "r²SCAN+U can choose the wrong magnetic order, or give one to a crystal that really has none."], "structure": {"cell": {"a": 11.757, "c": 7.166}, "sites": [["Tl", "3a", 0, 0, 0], ["Mg", "3b", 0, 0, 0.5], ["Mg", "9e", 0.5013, 0, 0.5], ["Mn", "9e", 0.2526, 0, 0.5], ["Mn", "9e", 0.751, 0, 0.5], ["O", "9d", 0.2669, 0, 0], ["O", "9d", 0.4826, 0, 0], ["O", "9d", 0.7292, 0, 0], ["O", "18f", 0.0883, 0.1808, 0.6393]], "relaxed_in": "r²SCAN+U (U = 1.7 eV on Mn)", "starting_structure": "a guess, made by putting other elements into another crystal's structure, and relaxing or resizing it with learned potentials"}, "values": {"mean_charges_e": {"Tl": 0.83, "Mg": 1.76, "Mn": 1.89, "O": -1.28}, "charges_of_unlike_sites_e": {"Mn1": 1.96, "Mn2": 1.81, "O1": -1.27, "O2": -1.17, "O3": -1.34, "O4": -1.31}, "mean_basin_volumes_Å3": {"Tl": 28.3, "Mg": 4.6, "Mn": 7.2, "O": 13.1}}, "ground_state": {"method": "r²SCAN+U", "program": "our DFT code", "energy_above_hull_meV_per_atom": 0, "magnetic_order": "ferromagnetic"}, "run_times": {"this_property": ["Our DFT code, r²SCAN+U single point with Bader charges (26 atoms, 160 k-points, spin-polarised): 80 s on 16 vCPUs (Intel Xeon)."]}}